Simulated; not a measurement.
{"formula": "Cu2ZnSnS4", "space_group": "I-4", "property": "electric field gradients and quadrupole couplings", "method": {"name": "r²SCAN", "program": "dft", "known_error": "In our tests on 74 crystals, 83 quadrupole couplings of various elements lay typically 10% from the measured ones, and within 25% four times in five, though small ones can be far off."}, "notes": ["The gradients are for atoms at rest. Vzz is the tensor's principal value of largest size. A coupling is the size of eQVzz/h, for the isotope's tabulated quadrupole moment Q (Stone, IAEA, INDC(NDS)-0833, 2021). A site's number counts its element's sites in the structure's order.", "Spin–orbit coupling is left out, which can move the gradients at and beside Sn. In our tests it moved some heavy elements' by next to nothing, and Bi's in Bi₂Se₃ by over half.", "The remaining notes are on the crystal's structure and ground state.", "r²SCAN puts Cu's and Ag's filled d levels too high, so such a compound's gap is typically 0.6 to 1.1 eV too narrow, and can close."], "values": {"sites": {"Cu1": {"Vzz_1e21_V_per_m2": -0.54, "asymmetry": 0.0, "Vzz_axis": "along c", "isotope": "63Cu", "quadrupole_coupling_size_MHz": 2.89, "highest_NQR_line_MHz": 1.45}, "Cu2": {"Vzz_1e21_V_per_m2": 1.41, "asymmetry": 0.0, "Vzz_axis": "along c", "isotope": "63Cu", "quadrupole_coupling_size_MHz": 7.52, "highest_NQR_line_MHz": 3.76}, "Zn": {"Vzz_1e21_V_per_m2": -0.146, "asymmetry": 0.0, "isotope": "67Zn", "quadrupole_coupling_size_MHz": 0.43, "highest_NQR_line_MHz": 0.129}, "Sn": {"Vzz_1e21_V_per_m2": -0.64, "asymmetry": 0.0}, "S": {"Vzz_1e21_V_per_m2": 10.6, "asymmetry": 0.31, "isotope": "33S", "quadrupole_coupling_size_MHz": 17.8, "highest_NQR_line_MHz": 9.06}}}, "structure": {"cell": {"a": 5.414, "c": 10.821}, "sites": [["Cu", "2a", 0, 0, 0], ["Cu", "2c", 0, 0.5, 0.25], ["Zn", "2b", 0, 0, 0.5], ["Sn", "2d", 0, 0.5, 0.75], ["S", "8g", 0.2423, 0.2642, 0.3791]], "relaxed_in": "r²SCAN", "starting_structure": "a measured one from the Crystallography Open Database"}, "ground_state": {"method": "r²SCAN", "program": "dft", "energy_above_hull_meV_per_atom": 2, "magnetic_order": "none"}, "notes_on_the_results": {"notes": ["By Löwdin's projections, Cu1's d orbitals hold 9.80 electrons, and dxy + dx²−y² − (dxz + dyz)/2 − dz² is −0.02, with z along the axis of Vzz; Cu2's d orbitals hold 9.80 electrons, and dxy + dx²−y² − (dxz + dyz)/2 − dz² is +0.03, with z along the axis of Vzz. These counts move charge from anions to cations, so they compare only between sites with like neighbours, and to about 0.03 electron. A positive imbalance makes Vzz more positive, but uneven p orbitals, which aren't counted, often outweigh it."]}, "run_times": {"this_property": ["r²SCAN single point with electric field gradients (8 atoms, 245 k-points): 16 s on 4 vCPUs (Intel Xeon).", "r²SCAN single point (8 atoms, 245 k-points): 13 s on 4 vCPUs (AMD EPYC).", "Together these used 1.9 vCPU-minutes."]}}